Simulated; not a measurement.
{"formula": "PbBiO2Cl", "space_group": "Cmcm", "property": "the gap and the moments in a hybrid functional", "method": {"name": "a hybrid functional, starting from the crystal as relaxed in r²SCAN", "program": "dft", "settings": {"hybrid": "PBE0"}, "run_in": "PBE0", "as_run": ["The DFT code calculated the crystal as relaxed in r²SCAN, with no atom moved, in PBE0, which has 25% exact exchange at every range, with the rest of exchange and correlation from PBE."], "in_general": "Bands and any moments are made self-consistent in the hybrid from the ground state's magnetic order, with atoms held and without spin–orbit coupling. The less a crystal screens, the more exact exchange it needs. In our tests against 125 nonmagnetic solids' measured gaps, HSE06 was mostly nearer where PBE0 gave under 5 eV, which averaged 0.5 too wide. PBE0 was nearer above. Beyond 6.5 eV both fell short. The DFT code gives the levels and the moments, and our own scripts find the band edges among them.", "caveats": ["Spin–orbit coupling, which is left out, may narrow this gap. In our tests on 266 insulators with bismuth, pooled over methods from PBE and r²SCAN to hybrids and G₀W₀, it took 0.45 eV off the gap in the median, and up to 1.7."]}, "notes": ["The DFT code calculated the crystal as relaxed in r²SCAN, with no atom moved, in PBE0, which has 25% exact exchange at every range, with the rest of exchange and correlation from PBE."], "values": {"band_gap_by_PBE0_in_eV": 3.76}, "structure": {"cell": {"a": 5.649, "b": 12.501, "c": 5.592}, "sites": [["Pb", "4c", 0, 0.1064, 0.25], ["Bi", "4c", 0, 0.4118, 0.25], ["O", "8e", 0.2634, 0, 0], ["Cl", "4c", 0, 0.7549, 0.25]], "relaxed_in": "r²SCAN", "starting_structure": "a measured one from the Crystallography Open Database"}, "notes_on_the_results": {"notes": ["Band gap (PBE0): 3.76 eV, indirect, from a point near k = (0.11, 0, 0.13) to Γ. At their nearest, the two edges' k-points lie 0.19 Å⁻¹ apart. The least direct gap is 3.78 eV, at Γ. Spin–orbit coupling, which is left out, may narrow this gap. In our tests on 266 insulators with bismuth, pooled over methods from PBE and r²SCAN to hybrids and G₀W₀, it took 0.45 eV off the gap in the median, and up to 1.7. r²SCAN's own gap is 2.57 eV, from a point near k = (0.58, 0, 0.42) to Γ, and its least direct gap is 2.58 eV. Here k is in the reciprocal axes of the conventional cell."]}, "run_times": {"this_calculation": ["PBE0 single point with band energies (10 atoms, 48 k-points, bands at 5 k-points): 21 s on 16 vCPUs (Intel Xeon)."]}}